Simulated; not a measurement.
{"formula": "Mn6(PO4)4·H2O", "space_group": "Cc", "property": "magnetic ground state among collinear orders", "method": {"name": "r²SCAN+U (U = 1.7 eV on Mn)", "program": "dft", "known_error": "On oxides and halides with a U in our tests, it told rightly whether a magnet has a net moment or is an antiferromagnet in 158 of 184, missed measured ordered moments by 0.3 μB on average, and gave an order to 10 of 11 that really have none. Its competing phases and elements may have used any of our builds. Put on one zero, their energies agreed within 0.13 meV per atom in nine of ten, but about one magnetic run in fifty ended in another state."}, "notes": ["The moments are spins alone, and a site's is that within a sphere whose radius is about 0.4 of its atom's shortest bond.", "A label such as Mn1 counts that element's sites, in the structure's order.", "In our tests on oxides of divalent Mn or Ni, the gap in r²SCAN with a U was mostly too narrow, by up to 1.8 eV."], "caution": "Some of these results are doubtful; see the notes after them.", "structure": {"cell": {"a": 9.342, "b": 17.477, "c": 8.159, "beta": 92.68}, "sites": [["Mn", "4a", 0, 0.084, 0], ["Mn", "4a", 0.03, 0.4147, 0.0354], ["Mn", "4a", 0.2089, 0.1194, 0.3592], ["Mn", "4a", 0.2547, 0.2976, 0.586], ["Mn", "4a", 0.2947, 0.1877, 0.9322], ["Mn", "4a", 0.357, 0.6276, 0.6222], ["H", "4a", 0.527, 0.0771, 0.8873], ["H", "4a", 0.5107, 0.0748, 0.0751], ["P", "4a", 0.0793, 0.2546, 0.2341], ["P", "4a", 0.1769, 0.0506, 0.6697], ["P", "4a", 0.2515, 0.4687, 0.7699], ["P", "4a", 0.4725, 0.2396, 0.2882], ["O", "4a", 0.0589, 0.0835, 0.5496], ["O", "4a", 0.1011, 0.4971, 0.7115], ["O", "4a", 0.1255, 0.1855, 0.1292], ["O", "4a", 0.1369, 0.2587, 0.7881], ["O", "4a", 0.1386, 0.3307, 0.1725], ["O", "4a", 0.1425, 0.2356, 0.4071], ["O", "4a", 0.149, 0.0355, 0.1883], ["O", "4a", 0.1774, 0.0893, 0.8389], ["O", "4a", 0.2333, 0.4256, 0.9327], ["O", "4a", 0.3127, 0.412, 0.6441], ["O", "4a", 0.3175, 0.0657, 0.584], ["O", "4a", 0.3563, 0.464, 0.297], ["O", "4a", 0.407, 0.2531, 0.1134], ["O", "4a", 0.4149, 0.2392, 0.7354], ["O", "4a", 0.4157, 0.3072, 0.3901], ["O", "4a", 0.4249, 0.161, 0.3524], ["O", "4a", 0.4899, 0.1064, 0.9774]], "relaxed_in": "r²SCAN+U (U = 1.7 eV on Mn)", "starting_structure": "a measured one from the Crystallography Open Database"}, "values": {"magnetic_order": "antiferromagnetic", "kind_of_order_is_decided_in_this_method": true, "net_moment_μB_per_formula_unit": 0.0, "site_moments_μB": {"Mn1": [4.28, -4.28], "Mn2": [4.17, -4.17], "Mn3": [4.17, -4.17], "Mn4": [4.16, -4.16], "Mn5": [4.23, -4.23], "Mn6": [4.2, -4.2], "O4": [0.04, -0.04], "O11": [0.04, -0.04], "O12": [0.04, -0.04], "O14": [0.04, -0.04], "O16": [0.04, -0.04]}, "list_of_orders": [{"order": "the ground state's order (spins opposed in all of the Mn1–Mn4 pairs at 3.19 Å, all of the Mn2–Mn6 pairs at 3.19 Å, none of the Mn2–Mn3 pairs at 3.32 Å, none of the Mn1–Mn6 pairs at 3.39 Å, all of the Mn3–Mn6 pairs at 4.01 Å and all of the Mn1–Mn6 pairs at 4.07 Å)", "energy_meV_per_magnetic_atom": -9.4}, {"order": "spins opposed in all of the Mn1–Mn4 pairs at 3.19 Å, none of the Mn2–Mn6 pairs at 3.19 Å, all of the Mn2–Mn3 pairs at 3.32 Å, none of the Mn1–Mn6 pairs at 3.39 Å, all of the Mn3–Mn6 pairs at 4.01 Å and all of the Mn1–Mn6 pairs at 4.07 Å", "energy_meV_per_magnetic_atom": -8.8}, {"order": "spins opposed in all of the Mn1–Mn4 pairs at 3.19 Å, none of the Mn2–Mn6 pairs at 3.19 Å, all of the Mn2–Mn3 pairs at 3.32 Å, none of the Mn1–Mn6 pairs at 3.39 Å, all of the Mn3–Mn6 pairs at 4.01 Å and none of the Mn1–Mn6 pairs at 4.07 Å", "energy_meV_per_magnetic_atom": -8.4}, {"order": "parallel spins", "energy_meV_per_magnetic_atom": 0}]}, "ground_state": {"method": "r²SCAN+U", "program": "dft", "energy_above_hull_meV_per_atom": 0}, "notes_on_the_results": {"notes": ["By their coarse meshes of k-points, the list's energies can be several meV off.", "Spins are opposed in all of the Mn1–Mn4 pairs at 3.19 Å and in all of the Mn2–Mn6 pairs at 3.19 Å.", "This is the lowest state found from 61 collinear starts. The list's distances and energies, per Mn, are from rougher runs with fewer k-points, on the structure relaxed from parallel spins. With the full k-points, and relaxed only where that promised a gain, this state lies 9.3 meV per Mn below parallel spins. Relaxing this order promised next to no gain, so its structure is the one to which the parallel start relaxed. The list leaves out further states, from −8.3 up."]}}